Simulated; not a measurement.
{"formula": "Sc3CrAl3Si2", "space_group": "P-62m", "property": "orbital make-up of the electronic states", "method": {"name": "r²SCAN, with Löwdin's projections of the states", "program": "our DFT code", "known_error": "In our tests on 61 crystals, our DFT code and VASP agreed within 0.05 eV on a centre and 1 point on a share nine times in ten, but another choice of orbitals often changes a share by 10 to 60% of itself, and typically moves a centre by 0.1 eV, or by 0.3 for an early metal's d and 0.7 for a metal's p."}, "notes": ["Our DFT code projects the states on free atoms' orbitals, made orthogonal by Löwdin's method, and our own script averages over energy, so counts and shares are approximate.", "A shell's centre is the mean energy of the middle 80% of its filled states, over all its element's atoms, and its marks are the means around their 10% and 90% points. Its count includes its share of the bonds, so a formally empty shell has one too.", "Energies are from the Fermi level, and states are counted down to −17 eV. A shell may have gaps between its marks, so its centre is a mean and needn't be a level. Weight in a distant band can pull a mark far out, and the centre too.", "Densities of states are of both spins, and are converged to about 5%, except beside narrow peaks and in dips. Those at the Fermi level are averaged over about 0.1 eV, so beside a steep edge they take in its tail.", "The rest of the states lies in shells that aren't named, such as most elements' outer s, or in no orbital, as between the atoms. Most metals' empty p shells aren't projected on, so their neighbours' counts and shares take in part of that weight.", "The d shell of Sc is wide enough to take in part of the neighbours' states, so its weight in the filled states and at the Fermi level can be too high.", "The remaining notes are on the crystal's structure and ground state.", "r²SCAN puts the magnetic metals Cr, Fe and Co too low in energy beside many of their compounds, so one that has been made can seem unstable, most of all where that element is among its competing phases.", "r²SCAN can give a metal moments that are too large, or that the real one lacks, and can choose the wrong order."], "caution": "The crystal's structure or ground state is in some doubt; see the notes after the results.", "values": {"filled_shells": {"Sc 3d": {"electrons_per_atom": 1.9, "centre_eV": -2.21, "lower_mark_eV": -5.9, "upper_mark_eV": -0.5}, "Cr 3d": {"electrons_per_atom": 5.2, "centre_eV": -2.17, "lower_mark_eV": -3.7, "upper_mark_eV": -0.9}, "Al 3p": {"electrons_per_atom": 2.4, "centre_eV": -3.65, "lower_mark_eV": -8.2, "upper_mark_eV": -1.2}, "Si 3p": {"electrons_per_atom": 3.2, "centre_eV": -3.33, "lower_mark_eV": -6.2, "upper_mark_eV": -1.3}}, "states_at_the_fermi_level_per_eV_per_atom": 0.3, "mean_states_per_eV_per_atom_in_ranges_from_the_fermi_level": {"−1.5 to 0 eV": 0.39, "−0.3 to 0 eV": 0.25, "0 to 0.3 eV": 0.35, "0 to 1.5 eV": 0.68}, "shares_at_the_fermi_level_percent": {"Sc 3d": 46, "Cr 3d": 24, "Al 3p": 15, "Si 3p": 6, "the rest": 9}, "states_at_the_fermi_level_per_eV_per_atom_of_its_element": {"Sc 3d": 0.41, "Cr 3d": 0.66, "Al 3p": 0.13, "Si 3p": 0.084}}, "structure": {"cell": {"a": 6.624, "c": 4.083}, "sites": [["Sc", "3f", 0.4221, 0, 0], ["Cr", "1a", 0, 0, 0], ["Al", "3g", 0.7548, 0, 0.5], ["Si", "2d", "1/3", "2/3", 0.5]], "relaxed_in": "r²SCAN", "starting_structure": "a calculated one from the Alexandria database"}, "ground_state": {"method": "r²SCAN", "program": "our DFT code", "energy_above_hull_meV_per_atom": 25, "magnetic_order": "antiferromagnetic", "kind_of_order_is_decided_in_this_method": false}, "notes_on_the_results": {"notes": ["Within 1.5 eV of the Fermi level the density of states, per eV and atom and averaged over about 0.1 eV, is highest (0.96) at +1.35 eV. Within 1.5 eV of the Fermi level it is lowest (0.23) at −0.25 eV.", "The remaining notes are on the crystal's structure and ground state.", "The magnetic order is undecided, since the lowest states are too close to rank with confidence."]}, "run_times": {"this_property": ["Our DFT code, r²SCAN single point with density of states (18 atoms, 162 k-points, 960-point k-mesh for the density of states, spin-polarised): 94 s on 16 vCPUs (Intel Xeon)."]}}